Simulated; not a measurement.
{"formula": "PdSbO4", "space_group": "Cmmm", "property": "relaxed structure and formation energy", "method": {"name": "r²SCAN", "program": "dft", "known_error": "On oxides and halides in our tests, it missed measured formation enthalpies by 0.07 eV per atom and volumes by 1% on average. Its competing phases and elements may have used any of our builds. Put on one zero, their energies agreed within 0.13 meV per atom in nine of ten, but about one magnetic run in fifty ended in another state."}, "notes": ["A learned potential took the relaxation's first steps, and DFT finished it. No distortion of lower symmetry was looked for, except any that an order of spins or orbitals brings, so the crystal may be unstable against one.", "The values with spin–orbit coupling rest on a further run, with no atom moved and the spins started along c. All the others leave it out.", "The hull is built from a list of measured and predicted phases of these elements, in the same method. Most of those were relaxed by a learned potential and then loosely by DFT, which in a few left the potential's cell as it was.", "In our tests the cohesive energies of 22 transition metals missed by 0.4 eV per atom on average, and a compound carries its elements' errors in proportion.", "The states at the Fermi level are averaged over about 0.1 eV.", "A label such as O1 counts that element's sites, in the structure's order.", "The formation energy is relative to fcc Pd (ferromagnetic in r²SCAN, unlike the real metal; the moments lower that metal by about 10 meV per Pd atom), rhombohedral Sb and O₂ molecules.", "Without a U, r²SCAN can turn an insulating oxide or halide with moments into a metal.", "r²SCAN can give a metal moments that are too large, or that the real one lacks, and can choose the wrong order."], "values": {"formation_energy_eV_per_atom": -1.019, "energy_above_hull_meV_per_atom": 34, "cohesive_energy_eV_per_atom": 4.02, "band_gap_eV": 0.0, "states_at_fermi_level_per_eV_per_atom": 0.19, "unenhanced_sommerfeld_coefficient_mJ_per_K2_per_mol_of_atoms": 0.44, "density_g_per_cm3": 6.98, "volume_Å3_per_atom": 11.59, "magnetic_order": "antiferromagnetic", "kind_of_order_is_decided_in_this_method": true, "net_moment_μB_per_formula_unit": 0.0, "formation_energy_with_spin_orbit_eV_per_atom": -1.014, "band_gap_with_spin_orbit_eV": 0.0, "states_at_fermi_level_with_spin_orbit_per_eV_per_atom": 0.19, "dimensions_of_bonding": 3, "is_polar": false, "nearest_neighbours_Å": {"Sb–O": 1.97, "Pd–O": 2.05}, "neighbours": {"Pd": "6 O (4 at 2.05 and 2 at 2.07 Å) [PdO₆ octahedron, angles 77 to 103°]", "Sb": "6 O (2 at 1.97 and 4 at 2.04 Å) [SbO₆ octahedron, angles 77 to 103°]", "O1": "1 Sb at 1.97 Å and 2 Pd at 2.05 Å", "O2": "2 Sb at 2.04 Å and 1 Pd at 2.07 Å"}, "shortest_distances_of_other_pairs_Å": {"Pd–Pd": 3.2, "Sb–Sb": 3.2, "Pd–Sb": 3.62}, "lowest_mixture_of_other_formulas": [{"formula": "Pd2SbO6", "space_group": "P4_2/mnm", "share_of_atoms": 0.5, "formation_energy_eV_per_atom": -0.866, "structure_is_from": "Alexandria"}, {"formula": "PdSb2O6", "space_group": "P4_2/mnm", "share_of_atoms": 0.5, "formation_energy_eV_per_atom": -1.233, "structure_is_by_analogy": true}], "energy_above_that_mixture_meV_per_atom": 31}, "structure": {"cell": {"a": 6.501, "b": 6.677, "c": 3.205}, "sites": [["Pd", "2a", 0, 0, 0], ["Sb", "2c", 0.5, 0, 0.5], ["O", "4h", 0.1977, 0, 0.5], ["O", "4i", 0, 0.3104, 0]], "relaxed_in": "r²SCAN", "before_relaxation": {"source": "a calculated one from the Open Quantum Materials Database", "space_group": "Cmmm", "cell": {"a": 6.539, "b": 6.762, "c": 3.176}, "sites": [["Pd", "2a", 0, 0, 0], ["Sb", "2c", 0.5, 0, 0.5], ["O", "4h", 0.1966, 0, 0.5], ["O", "4i", 0, 0.3089, 0]]}}, "notes_on_the_results": {"notes": ["Through its 6 O, Pd shares edges with 2 Pd, and corners with 8 Sb. Through its 6 O, Sb shares edges with 2 Sb, and corners with 8 Pd.", "The crystal lies 34 meV per atom above another structure of this formula, one from OQMD in space group I4_1md. That structure has a formation energy of −1.052 eV per atom and 11.6 Å³ per atom, and is listed with 12 atoms in its primitive cell. On its own mesh of k-points, that structure's gap is zero in r²SCAN (a full calculation may find another magnetic order, and a gap that differs by about 1 eV).", "Its electrons could fill whole bands, but these overlap the next by at least 1.03 eV."]}, "run_times": {"relaxation_and_ground_state": ["The learned potential PET-MAD, first guess at the structure, which DFT may not use (6 atoms): 16 s on 4 vCPUs (Intel Xeon).", "r²SCAN single point, 10 runs: from 5 s (6 atoms, 350 k-points, light settings) to 29 s (6 atoms, 1,296 k-points, spin-polarised) on 4 vCPUs, summing to 2.0 min.", "r²SCAN single point, 3 runs (12 atoms, spin-polarised): from 5 s (180 k-points, light settings) to 16 s (648 k-points) on 16 vCPUs, summing to 28 s.", "r²SCAN relaxation, 2 runs (spin-polarised): 12 s (12 atoms, 256 k-points, 5 steps) and 13 s (6 atoms, 512 k-points, 7 steps) on 16 vCPUs (AMD EPYC).", "r²SCAN single point with band energies (12 atoms, 648 k-points, bands at 286 k-points, spin-polarised): 14 s on 16 vCPUs (AMD EPYC).", "r²SCAN single point with density of states (12 atoms, 225 k-points, 1,800-point k-mesh for the density of states, spin-polarised): 12 s on 16 vCPUs (AMD EPYC).", "r²SCAN+SOC single point with density of states (12 atoms, 225 k-points, 1,800-point k-mesh for the density of states): 55 s on 16 vCPUs (AMD EPYC).", "Together these used 45 vCPU-minutes."]}}